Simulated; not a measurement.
{"formula": "Sm3DyO6", "space_group": "R-3", "property": "refractive index and optical absorption", "method": {"name": "r²SCAN by independent particles, moved to HSE06's gap, without excitons, local fields, phonons or spin–orbit coupling", "program": "our DFT code", "known_error": "We have no test with 4f electrons held in the core, and in our tests on 54 other crystals with direct gaps over 1.2 eV, it missed the refractive index measured below the gap by 3% on average."}, "notes": ["The 4f electrons of Sm and Dy are held in the core, so every transition from or to them is missing, and the real crystal can absorb light below these onsets.", "The remaining notes are on the crystal's structure and ground state.", "Sm and Dy are calculated as trivalent, with their 4f electrons held in the core, so those moments and levels are left out. Their PAW files are pslibrary's, regenerated with an added f projector that was set by agreement with VASP.", "Sm's empty 4f level may really lie below the conduction band, and narrow the gap.", "The gap in r²SCAN is usually too narrow, unless a real 4f level lies inside it."], "values": {"refractive_index_at_long_wavelengths": 1.92, "electronic_permittivity": 3.7, "refractive_index_at_589_nm": 1.95, "refractive_index_at_589_nm_by_polarisation": {"across c": 1.95, "along c": 1.96}, "birefringence_at_long_wavelengths": 0.002, "birefringence_at_589_nm": 0.003, "abbe_number": 42, "onset_of_direct_absorption_at_1_per_μm_eV": 5.57, "onset_above_band_gap_eV": 0.08, "onset_of_direct_absorption_at_10_per_μm_eV": 6.44, "direct_absorption_at_589_nm_per_μm": 0, "efficiency_of_an_ideal_solar_cell_0.5_μm_thick_by_direct_absorption_percent": 0.0}, "structure": {"cell": {"a": 9.821, "c": 11.481}, "sites": [["Sm", "18f", 0.0388, 0.2659, 0.2092], ["Dy", "3a", 0, 0, 0], ["Dy", "3b", 0, 0, 0.5], ["O", "18f", 0.0279, 0.1862, 0.8732], ["O", "18f", 0.0271, 0.2157, 0.4043]], "relaxed_in": "r²SCAN", "starting_structure": "a calculated one from the Alexandria database"}, "ground_state": {"method": "r²SCAN", "program": "our DFT code", "energy_above_hull_meV_per_atom": 6, "magnetic_order_without_4f_moments": "none"}, "notes_on_the_results": {"notes": ["Every transition is moved up by 0.98 eV, which makes the least direct gap 5.48 eV, as in HSE06. That is also its band gap.", "The transition across r²SCAN's least direct gap, at Γ, is allowed: its Kane energy 2|p|²/m is 1.56 eV, as a mean over polarisations (2.3 across c and 0.00 along c). That is summed over the 2 transitions within about 0.03 eV of the lowest.", "Some polarisation reaches 1 per μm at 5.51 eV, and at 5.92 eV all of them do, a spread of 0.41 eV. By axis, it is first reached at 5.51 eV across c and 5.92 eV along c.", "Up to 12 eV, the mean ε₂, smoothed by 0.1 eV, has a peak of 5.3 at 8.9 eV.", "The onsets share the error of HSE06's gap. In our tests on crystals other than halides to which it gave 4 to 6 eV, HSE06 missed 14 measured band gaps by 0.4 eV on average, nearly always too narrow, and 28 edges of absorption by as much, either way."]}, "run_times": {"this_property": ["Our DFT code, HSE06 single point with band energies (20 atoms, 3×3×3 k-mesh, bands at 3 k-points): 2.8 min on 16 vCPUs (Intel Xeon).", "Our DFT code, r²SCAN single point with independent-particle optics (20 atoms, 54 k-points, 186 bands, k·p interpolation between the k-points): 2.1 min on 4 vCPUs (Intel Xeon).", "Our DFT code, r²SCAN single point with independent-particle optics (20 atoms, 54 k-points, 1 k-point for the optics, 81 empty bands): 29 s on 4 vCPUs (Intel Xeon).", "Together these used 56 vCPU-minutes."]}}